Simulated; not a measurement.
{"material": "amorphous SiO₂/largely crystalline HfO₂ with an oxide layer of 50% Dy and 50% Sn", "family": "dipole layers between amorphous silica and largely crystalline hafnia", "design": {"dopant": "Sn", "codopant": "Dy", "share": 50}, "added_cations_1e14_per_cm2": {"Dy": 3.63, "Sn": 3.63}, "method": "Learned potentials made this structure. NEP89 quenched the two films, and PET-MAD relaxed them, and then, with every mass set to 25 u, melted the middle of the stack at 5000 K, held it at 3200 K for 4.5 ps, cooled it to 1400 K in 9 ps and then to 100 K, and relaxed it. r²SCAN in our DFT code at 500 eV (PAW, Γ point, dipole correction) then relaxed it for up to 12 steps, towards 0.12 eV/Å. Atoms tagged 0 stayed where the potentials put them, and those tagged 2 moved as one body. The undoped stacks' and crystalline oxides' values were calculated beforehand in our DFT code, with the same PAW files. A threshold shift is the vacuum step of a blank, which is the same stack with a layer of HfO₂, less this stack's. The learned potential is poor for open 4f shells, so it melted Y in place of Dy, and only the DFT relaxation tells the two apart. There Dy is trivalent, with its 4f electrons held in the core, so their levels are left out of the gap.", "check_against_measurements": "This method missed its check: for six elements, differences between mean shifts were 0.32 V off, where 0.25 was allowed and predicting no change gives 0.44. That supports a large change's direction, and not its size. The other quantities are unchecked. Measured with Dy alone, in other stacks: about −0.25 V from a 1 nm cap, of which an unknown share reached the interface (Van Elshocht et al., Journal of Vacuum Science and Technology B 27, 209, 2009). No measured shift was compared for Sn.", "limits": "There is no silicon channel, gate metal or fixed charge, and the layer was put at the interface by hand. The potentials have no explicit long-range electrostatics. PET-MAD's energies favour large dipoles more than r²SCAN's do, so it probably exaggerates differences between layers. The slab's free faces can set its gap. The melt's height is fixed by an assumed volume for each oxide, which the added thickness mostly repeats.", "note": "This is one small glass. Its step scatters from glass to glass by 0.6 to 1.2 V, depending on the layer, so only the mean of many is a prediction. A state's shares are as our DFT code divides it among the atoms, and another division would give other shares.", "caution": "Some of these results are doubtful; see the notes after them.", "zero_of_the_shifts": "The blank only adds HfO₂ to HfO₂, which should shift nothing, yet its vacuum step lies 0.26 ± 0.05 V from that of the stack with no layer, for an unknown cause. So the zero of these shifts is unsure by about that much, and those from the blank were mostly more negative than the measured ones. This layer's mean shift is negative from the blank and positive from the stack with no layer, so the calculation doesn't show which way it moves a threshold.", "threshold_shift_of_all_cells_V": {"mean": -0.231, "standard_error": 0.069, "cells": 121, "mean_from_the_stack_with_no_layer": 0.03}, "r2SCAN": {"vacuum_step_hafnia_less_silica_eV": -1.873, "slab_gap_eV": 3.145, "highest_filled_state_shares": {"Si": 0.01, "O": 0.95, "Hf": 0.02, "Sn": 0.0, "Dy": 0.02}, "lowest_empty_state_shares": {"Si": 0.04, "O": 0.58, "Hf": 0.03, "Sn": 0.34, "Dy": 0.02}, "threshold_shift_V": 1.252, "largest_force_left_eV_per_angstrom": 0.118, "dopants": {"Dy": {"effective_coordination_number": 5.9, "oxygen_bond_angstrom": 2.267, "share_of_its_oxygens_on_Si": 0.32, "share_of_its_oxygens_on_Hf": 0.74}, "Sn": {"effective_coordination_number": 4.95, "oxygen_bond_angstrom": 2.037, "share_of_its_oxygens_on_Si": 0.67, "share_of_its_oxygens_on_Hf": 0.33}}, "Si_O_Si_bridges": 39, "oxygens_on_one_Si": 18, "O_O_bonds": 0}, "structure_from_the_learned_potentials": {"cell_angstrom": [10.5, 10.5, 30.0], "elements": "Si O O Si Si O O O O Si O O O Si O Si O Si O O O O Si O Si Si Si Si O O Si O O O Si Si Si Si O O O O Si O O O Si O O O O O O O O Si O O O O O O O O O Si O Si O Si O Si O O O Hf O O Hf O Hf Hf Hf O O Hf Hf O Hf O O O Hf O Hf O O O O O Hf Hf O O Hf O Hf O O O O O O Hf Hf O O Hf O O O O O Hf O Hf O O O Hf O Hf O O O Hf Hf O O Hf O O O O O O O Sn O Sn Dy O O O O O Dy O Sn O Dy Sn O Dy O O", "tags": "0111101011101010110111000111001100110100100001010011111111011110001000012122112121212112222112111121222122111121111221221211222222122112121121211111111111111111111111", "positions_angstrom": [[6.169, 8.598, 8.828], [1.029, 0.02, 11.952], [9.772, 3.026, 10.377], [8.554, 2.304, 11.265], [6.443, 8.979, 14.144], [3.147, 6.063, 7.068], [1.597, 5.513, 12.13], [7.966, 6.501, 6.325], [5.554, 7.966, 10.21], [8.396, 0.952, 14.103], [7.251, 3.279, 11.402], [3.481, 0.656, 8.488], [5.876, 3.894, 13.62], [1.668, 5.991, 7.759], [7.318, 5.244, 15.309], [1.436, 3.488, 6.459], [9.664, 8.819, 12.59], [2.224, 0.385, 13.014], [7.749, 8.847, 9.019], [0.038, 2.951, 15.665], [4.947, 1.205, 10.511], [1.572, 8.016, 11.469], [9.06, 3.06, 6.805], [9.16, 4.525, 7.45], [2.323, 1.757, 8.676], [10.446, 5.535, 12.578], [6.011, 4.154, 12.028], [1.307, 6.542, 10.814], [2.502, 4.258, 5.446], [5.231, 5.897, 5.668], [8.828, 7.899, 9.739], [7.603, 8.117, 14.926], [0.892, 1.212, 9.198], [1.892, 6.64, 9.238], [6.437, 7.308, 11.422], [3.737, 3.105, 16.998], [6.396, 6.218, 6.812], [0.335, 9.11, 11.529], [6.425, 4.864, 7.75], [9.197, 1.808, 7.838], [5.062, 2.272, 16.605], [5.918, 7.503, 7.668], [6.14, 3.351, 7.173], [2.119, 2.193, 7.124], [5.834, 2.175, 8.242], [2.854, 2.731, 9.857], [3.899, 4.96, 6.096], [6.194, 8.253, 12.722], [10.445, 3.09, 5.865], [4.702, 3.563, 6.424], [0.727, 0.972, 18.695], [7.48, 8.642, 18.798], [10.19, 6.188, 11.046], [9.989, 6.382, 13.924], [6.114, 5.744, 11.709], [3.845, 2.282, 11.083], [4.614, 3.644, 11.412], [8.641, 1.003, 10.21], [7.493, 2.953, 6.29], [5.68, 6.615, 16.666], [7.985, 7.327, 11.004], [10.097, 8.874, 10.092], [9.703, 4.141, 13.022], [9.209, 6.753, 8.656], [0.376, 6.528, 6.838], [5.028, 0.92, 8.907], [9.638, 0.072, 14.744], [9.854, 1.72, 9.321], [5.696, 10.062, 8.407], [9.309, 6.097, 7.208], [1.32, 4.409, 7.819], [4.326, 7.028, 17.454], [7.488, 10.152, 22.736], [9.565, 7.944, 16.454], [2.235, 2.416, 24.502], [5.739, 3.788, 23.026], [1.307, 8.254, 14.842], [2.274, 6.254, 20.736], [3.99, 6.371, 24.129], [9.291, 1.125, 20.586], [2.238, 3.786, 23.028], [2.207, 10.202, 19.242], [9.238, 9.038, 23.029], [9.201, 0.772, 17.163], [5.741, 5.226, 24.552], [7.649, 2.411, 20.42], [0.488, 7.444, 20.453], [7.487, 7.626, 22.545], [0.49, 6.373, 24.129], [0.486, 7.625, 22.544], [9.238, 7.667, 24.502], [7.044, 0.009, 14.037], [0.464, 2.212, 20.385], [5.74, 10.476, 24.552], [2.172, 4.877, 19.284], [9.301, 5.194, 16.748], [4.424, 8.292, 18.532], [7.739, 6.152, 18.555], [2.235, 7.666, 24.504], [8.004, 2.282, 15.03], [2.238, 9.037, 23.03], [7.49, 6.373, 24.128], [3.983, 7.625, 22.546], [3.58, 3.377, 18.642], [0.488, 1.123, 24.126], [0.488, 10.15, 22.738], [0.555, 1.235, 16.256], [0.55, 3.659, 18.918], [2.3, 3.593, 20.885], [9.251, 8.695, 20.9], [0.484, 2.374, 22.542], [3.723, 6.037, 18.598], [9.266, 3.648, 20.851], [9.318, 4.822, 18.862], [7.548, 7.297, 20.361], [9.238, 10.476, 24.552], [3.982, 2.374, 22.543], [7.87, 6.734, 16.656], [0.49, 4.902, 22.739], [2.239, 10.475, 24.553], [0.723, 6.205, 18.629], [5.736, 2.418, 24.498], [2.164, 1.098, 20.756], [4.149, 7.289, 20.489], [2.241, 5.225, 24.554], [3.989, 1.124, 24.127], [9.236, 2.418, 24.498], [3.989, 4.901, 22.739], [5.736, 7.667, 24.5], [9.239, 3.788, 23.026], [3.844, 4.505, 16.186], [7.489, 1.124, 24.125], [3.988, 10.15, 22.739], [5.714, 3.06, 20.818], [2.315, 9.876, 17.186], [5.738, 9.038, 23.028], [3.884, 2.257, 20.42], [7.484, 2.377, 22.542], [7.948, 3.31, 18.604], [5.819, 9.829, 18.936], [9.24, 5.226, 24.552], [5.649, 8.86, 20.852], [7.489, 4.903, 22.736], [0.577, 8.819, 18.944], [3.242, 9.617, 13.132], [4.995, 9.015, 14.922], [2.524, 2.086, 16.67], [3.243, 7.996, 14.272], [8.797, 1.566, 12.684], [9.755, 8.404, 14.471], [7.215, 1.728, 17.088], [3.211, 7.324, 16.333], [5.804, 6.284, 20.593], [4.15, 0.565, 19.295], [5.872, 10.376, 17.05], [3.058, 1.635, 12.348], [3.941, 0.338, 16.008], [4.165, 6.352, 13.811], [9.092, 4.13, 14.959], [7.074, 0.86, 19.266], [1.165, 7.825, 17.041], [5.279, 5.204, 14.966], [2.361, 8.803, 20.787], [9.225, 10.128, 19.019], [1.838, 0.73, 14.563], [9.34, 6.204, 20.443]]}, "structure_after_r2SCAN": {"cell_angstrom": [10.5, 10.5, 30.0], "elements": "Si O O Si Si O O O O Si O O O Si O Si O Si O O O O Si O Si Si Si Si O O Si O O O Si Si Si Si O O O O Si O O O Si O O O O O O O O Si O O O O O O O O O Si O Si O Si O Si O O O Hf O O Hf O Hf Hf Hf O O Hf Hf O Hf O O O Hf O Hf O O O O O Hf Hf O O Hf O Hf O O O O O O Hf Hf O O Hf O O O O O Hf O Hf O O O Hf O Hf O O O Hf Hf O O Hf O O O O O O O Sn O Sn Dy O O O O O Dy O Sn O Dy Sn O Dy O O", "tags": "0111101011101010110111000111001100110100100001010011111111011110001000012122112121212112222112111121222122111121111221221211222222122112121121211111111111111111111111", "positions_angstrom": [[6.169, 8.598, 8.828], [1.283, 0.082, 11.903], [9.821, 3.077, 10.286], [8.687, 2.36, 11.254], [6.86, 9.093, 14.08], [3.147, 6.063, 7.068], [1.856, 5.639, 12.091], [7.966, 6.501, 6.325], [5.647, 7.967, 10.251], [8.82, 1.034, 14.036], [7.377, 3.285, 11.42], [3.481, 0.656, 8.488], [6.026, 3.938, 13.58], [1.668, 5.991, 7.759], [7.754, 5.292, 15.229], [1.436, 3.488, 6.459], [9.887, 8.926, 12.524], [2.514, 0.454, 12.93], [7.749, 8.847, 9.019], [0.566, 3.099, 15.506], [4.99, 1.238, 10.496], [1.75, 8.134, 11.351], [9.06, 3.06, 6.805], [9.16, 4.525, 7.45], [2.323, 1.757, 8.676], [10.726, 5.627, 12.568], [6.152, 4.201, 11.988], [1.458, 6.633, 10.803], [2.502, 4.258, 5.446], [5.231, 5.897, 5.668], [8.909, 7.965, 9.694], [8.025, 8.237, 14.854], [0.892, 1.212, 9.198], [1.892, 6.64, 9.238], [6.617, 7.354, 11.419], [4.29, 3.284, 16.878], [6.396, 6.218, 6.812], [0.52, 9.216, 11.42], [6.425, 4.864, 7.75], [9.197, 1.808, 7.838], [5.631, 2.486, 16.488], [5.918, 7.503, 7.668], [6.14, 3.351, 7.173], [2.119, 2.193, 7.124], [5.834, 2.175, 8.242], [2.91, 2.77, 9.81], [3.899, 4.96, 6.096], [6.476, 8.327, 12.713], [10.445, 3.09, 5.865], [4.702, 3.563, 6.424], [1.366, 1.168, 18.566], [8.126, 8.845, 18.665], [10.367, 6.267, 11.079], [10.329, 6.487, 13.912], [6.329, 5.788, 11.72], [3.949, 2.391, 11.018], [4.771, 3.735, 11.305], [8.684, 1.02, 10.249], [7.493, 2.953, 6.29], [6.213, 6.804, 16.524], [8.157, 7.391, 11.002], [10.193, 8.946, 10.02], [10.016, 4.227, 12.966], [9.209, 6.753, 8.656], [0.376, 6.528, 6.838], [5.028, 0.92, 8.907], [10.048, 0.156, 14.666], [9.854, 1.72, 9.321], [5.696, 10.062, 8.407], [9.309, 6.097, 7.208], [1.32, 4.409, 7.819], [4.878, 7.24, 17.325], [8.178, 10.367, 22.588], [10.061, 8.089, 16.371], [2.924, 2.631, 24.354], [6.428, 4.003, 22.879], [1.747, 8.359, 14.707], [2.91, 6.46, 20.608], [4.68, 6.586, 23.981], [9.961, 1.338, 20.464], [2.928, 4.001, 22.881], [2.865, 10.406, 19.103], [9.927, 9.253, 22.881], [9.794, 0.992, 17.073], [6.43, 5.441, 24.405], [8.308, 2.605, 20.287], [1.134, 7.645, 20.316], [8.176, 7.841, 22.397], [1.18, 6.588, 23.981], [1.175, 7.84, 22.397], [9.928, 7.882, 24.354], [7.454, 0.116, 13.937], [1.13, 2.42, 20.236], [6.429, 10.691, 24.404], [2.808, 5.093, 19.146], [9.818, 5.314, 16.624], [5.045, 8.502, 18.39], [8.346, 6.34, 18.449], [2.925, 7.881, 24.356], [8.465, 2.378, 14.96], [2.927, 9.252, 22.883], [8.179, 6.588, 23.98], [4.672, 7.84, 22.398], [4.175, 3.551, 18.515], [1.178, 1.338, 23.979], [1.178, 10.365, 22.591], [1.115, 1.42, 16.165], [1.19, 3.871, 18.773], [2.969, 3.812, 20.744], [9.916, 8.902, 20.767], [1.174, 2.589, 22.395], [4.379, 6.232, 18.5], [9.926, 3.86, 20.7], [9.941, 5.014, 18.742], [8.198, 7.512, 20.228], [9.928, 10.691, 24.405], [4.671, 2.589, 22.395], [8.389, 6.844, 16.533], [1.179, 5.117, 22.592], [2.928, 10.69, 24.405], [1.35, 6.416, 18.49], [6.425, 2.632, 24.35], [2.829, 1.309, 20.612], [4.8, 7.487, 20.353], [2.93, 5.44, 24.406], [4.678, 1.338, 23.979], [9.925, 2.632, 24.35], [4.678, 5.116, 22.591], [6.425, 7.882, 24.353], [9.928, 4.003, 22.879], [4.31, 4.708, 16.125], [8.178, 1.339, 23.978], [4.677, 10.365, 22.591], [6.38, 3.262, 20.674], [2.951, 10.045, 17.064], [6.427, 9.253, 22.88], [4.546, 2.463, 20.278], [8.173, 2.592, 22.394], [8.568, 3.503, 18.484], [6.463, 10.01, 18.793], [9.929, 5.441, 24.405], [6.315, 9.065, 20.708], [8.179, 5.118, 22.589], [1.218, 9.037, 18.833], [3.605, 9.736, 12.953], [5.408, 9.198, 14.858], [3.091, 2.259, 16.534], [3.688, 8.18, 14.165], [9.169, 1.692, 12.629], [10.188, 8.528, 14.387], [7.779, 1.928, 17.018], [3.72, 7.494, 16.243], [6.46, 6.499, 20.481], [4.814, 0.778, 19.154], [6.491, 10.582, 16.917], [3.21, 1.802, 12.326], [4.539, 0.544, 15.894], [4.566, 6.51, 13.746], [9.54, 4.208, 14.899], [7.722, 1.032, 19.172], [1.691, 8.033, 16.926], [5.713, 5.369, 14.871], [3.044, 9.014, 20.643], [9.857, 10.337, 18.909], [2.228, 0.76, 14.509], [9.99, 6.414, 20.307]]}, "notes_on_the_results": {"known_limit": "Where our DFT code holds a lanthanide's 4f shell in the core, it uses pslibrary's PAW files with an added f projector. That projector was set by agreement with VASP, so a repeat in VASP isn't wholly independent. "}, "run_times": ["melt and quench of 2 cells with the learned potential PET-MAD, 64 runs (166 atoms): 2,540 to 7,335 s each on 4 vCPUs (AMD EPYC, Intel Xeon).", "r²SCAN relaxation in our DFT code, 127 runs (166 atoms): 110 to 2,167 s each on 16 vCPUs (AMD EPYC, Intel Xeon).", "HSE06 single point in our DFT code, 3 runs (166 atoms): 571 to 743 s each on 16 vCPUs (AMD EPYC)."]}